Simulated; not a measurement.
{"formula": "LiHgPaCl6", "space_group": "P-31c", "property": "electric field gradients and quadrupole couplings", "method": {"name": "r²SCAN+rVV10", "program": "dft", "known_error": "These runs use's own PAW data, which differ from the ground state's."}, "notes": ["The gradients are for atoms at rest. Vzz is the tensor's principal value of largest size. A coupling is the size of eQVzz/h, for the isotope's tabulated quadrupole moment Q (Stone, IAEA, INDC(NDS)-0833, 2021).", "Spin–orbit coupling is left out, which can move the gradients at and beside Hg and Pa. In our tests it moved some heavy elements' by next to nothing, and Bi's in Bi₂Se₃ by over half.", "We haven't compared a gradient at Hg with measurement, so the known error doesn't cover it.", "The remaining notes are on the crystal's structure and ground state.", "Few compounds of Pa have been made, so a missing competing phase is likelier than usual.", "Where empty 5f levels set the gap, that in r²SCAN+rVV10 can be far narrower than a hybrid functional's, and we haven't tested it against measurement.", "With spin–orbit coupling a gap in r²SCAN+rVV10 is usually too narrow, so it needn't be nearer the real one than the gap without."], "caution": "Some of these results are doubtful; see the notes after them.", "values": {"sites": {"Li": {"Vzz_1e21_V_per_m2": -0.008, "asymmetry": 0.0, "isotope": "7Li", "quadrupole_coupling_size_MHz": 0.0073, "highest_NQR_line_MHz": 0.0037}, "Hg": {"Vzz_1e21_V_per_m2": -2.04, "asymmetry": 0.0, "Vzz_axis": "along c", "isotope": "201Hg", "quadrupole_coupling_size_MHz": 19.1, "highest_NQR_line_MHz": 9.54}, "Pa": {"Vzz_1e21_V_per_m2": 4.44, "asymmetry": 0.0}, "Cl": {"Vzz_1e21_V_per_m2": 3.32, "asymmetry": 0.9, "isotope": "35Cl", "quadrupole_coupling_size_MHz": 6.55, "highest_NQR_line_MHz": 3.69}}}, "structure": {"cell": {"a": 6.471, "c": 16.758}, "sites": [["Li", "2c", "1/3", "2/3", 0.25], ["Hg", "2b", 0, 0, 0], ["Pa", "2d", "2/3", "1/3", 0.25], ["Cl", "12i", 0.0001, 0.3516, 0.663]], "relaxed_in": "r²SCAN+rVV10", "starting_structure": "a calculated one from the Alexandria database"}, "ground_state": {"method": "r²SCAN+rVV10", "program": "dft", "energy_above_hull_meV_per_atom": 72, "magnetic_order": "none"}, "notes_on_the_results": {"notes": ["Where the asymmetry is near 1, Vzz's sign and axis say little.", "The remaining notes are on the crystal's structure and ground state.", "The crystal's strongest bonds, judged by their lengths, formed layers before its relaxation, and now form a three-dimensional network."]}, "run_times": {"this_property": ["r²SCAN+rVV10 single point with electric field gradients (18 atoms, 75 k-points): 42 s on 4 vCPUs (Intel Xeon)."]}}